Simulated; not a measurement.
{"formula": "Ba2Au4Ga3Sb", "space_group": "P-4m2", "property": "Mössbauer parameters", "of": {"nucleus": "121Sb"}, "method": {"name": "r²SCAN", "program": "dft", "known_error": "In our tests its isomer shifts missed 16 measured ones by 0.5 mm/s on average, and its quadrupole couplings missed 83 measured ones of various elements, three of them Sb's, by 10% in the median."}, "notes": ["The parameters are for atoms at rest. Velocities are for the γ ray of 37.13 keV. The coupling is eQVzz, for the ground level's tabulated quadrupole moment Q of −543 mb (Stone, IAEA, INDC(NDS)-0833, 2021).", "The isomer shift is against InSb, from the density at the nucleus by a straight line that is fitted to the measured shifts of 16 sites. In our tests that line put InSb itself at +0.47 mm/s, and not at zero. How well it ranks similar crystals hasn't been tested.", "Spin–orbit coupling is left out, which can move the gradients at and beside Au and Sb. In our tests it moved some heavy elements' by next to nothing, and Bi's in Bi₂Se₃ by over half."], "values": {"sites": {"Sb": {"isomer_shift_mm_per_s": -0.62, "quadrupole_coupling_mm_per_s": 5.55, "Vzz_1e21_V_per_m2": -12.7, "asymmetry": 0, "Vzz_axis": "along c"}}}, "structure": {"cell": {"a": 4.774, "c": 10.483}, "sites": [["Ba", "2g", 0, 0.5, 0.2453], ["Au", "1a", 0, 0, 0], ["Au", "1b", 0.5, 0.5, 0], ["Au", "2g", 0, 0.5, 0.6428], ["Ga", "1c", 0.5, 0.5, 0.5], ["Ga", "2g", 0, 0.5, 0.8901], ["Sb", "1d", 0, 0, 0.5]], "relaxed_in": "r²SCAN", "starting_structure": "a calculated one from the Alexandria database"}, "ground_state": {"method": "r²SCAN", "program": "dft", "energy_above_hull_meV_per_atom": 63, "magnetic_order": "none"}, "notes_on_the_results": {"notes": ["By Löwdin's projections, Sb's valence shell holds 1.62 s and 3.47 p electrons, of which the p orbital along the axis of Vzz holds 1.25 electrons, and the two across it 1.11 each on average. These counts move charge from anions to cations, so they compare only between sites with like neighbours, and to about 0.03 electron. In our tests an imbalance of under 0.2 electron followed the gradient poorly. In a few test crystals an s electron was worth about −19 mm/s of shift, and a p electron +1."]}, "run_times": {"this_property": ["r²SCAN single point with electric field gradients (10 atoms, 1,620 k-points): 35 s on 16 vCPUs (AMD EPYC).", "r²SCAN single point with electric field gradients (10 atoms, 768 k-points): 55 s on 4 vCPUs (AMD EPYC).", "r²SCAN single point (10 atoms, 384 k-points): 51 s on 4 vCPUs (AMD EPYC).", "Together these used 16 vCPU-minutes."]}}